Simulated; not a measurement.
{"formula": "Bi2MoO6", "space_group": "Pca2_1", "property": "vacancy", "of": {"defect": "Mo vacancy", "charge": 0}, "method": {"name": "r²SCAN supercell, relaxed in a fixed cell", "program": "dft", "known_error": "In 25 pure metals the vacancy's energy was 0.3 eV from the measured one on average and up to 1.1 eV off, and five vacancies other than O's in compounds with a gap were 0.2 to 1.1 eV too low; no alloy or metallic compound was checked, and of magnetic compounds only two oxides, whose O vacancies were 0.3 and 0.9 eV too high."}, "notes": ["Those differ slightly, which adds to the error of any difference between the runs, and can by itself fail a check.", "It is in a supercell of 144 atoms that repeats every 11.1 Å.", "In the compound the chemical potential of Mo is at most its element's, and wherever it is lower, the vacancy costs less by as much.", "Only the neutral defect was calculated, though in a crystal with a gap a charged one may cost less.", "The values leave out spin–orbit coupling."], "caution": "The crystal's structure or ground state is in some doubt; see the notes after the results.", "values": {"formation_energy_with_its_atom_put_in_its_element_eV": 11.2, "the_same_with_no_atom_moved_eV": 17.55, "element_as": "bcc Mo (space group Im-3m)", "change_of_net_moment_muB": 0.0}, "structure": {"cell": {"a": 5.54, "b": 16.318, "c": 5.551}, "sites": [["Bi", "4a", 0.0256, 0.0772, 0.0126], ["Bi", "4a", 0.0234, 0.5771, 0.5], ["Mo", "4a", 0.0073, 0.7496, 0.9806], ["O", "4a", 0.0723, 0.6431, 0.8836], ["O", "4a", 0.0816, 0.1445, 0.4004], ["O", "4a", 0.1973, 0.272, 0.7145], ["O", "4a", 0.2228, 0.7713, 0.6375], ["O", "4a", 0.2352, -0.0003, 0.7257], ["O", "4a", 0.2356, 0.4997, 0.211]], "relaxed_in": "r²SCAN", "starting_structure": "a measured one from the Crystallography Open Database"}, "ground_state": {"method": "r²SCAN", "program": "dft", "energy_above_hull_meV_per_atom": 0, "magnetic_order": "none"}, "notes_on_the_results": {"notes": ["Relaxing moves the nearest atoms: 4 O by between 0.04 Å inwards and 0.13 Å outwards. That counts only the distance from the site, and the whole move is up to 1.66 Å. The distances that shorten by 0.4 Å or more, to under 3.6 Å, are 2 O–O from 2.75 to 1.30 Å, 1 Bi–O from 3.28 to 2.64 Å, 1 Bi–O from 3.17 to 2.69 Å, 1 Bi–O from 3.64 to 2.74 Å, 1 Bi–O from 4.63 to 3.39 Å, 2 Bi–O from 4.86 to 3.48 Å and 10 more, which may include new bonds.", "Some of its spins oppose each other, with up to 0.3 μB on one atom. The crystal's gap in r²SCAN is 2.39 eV, and the vacancy leaves 2.0 electrons in it, about 0.7 eV above the valence band, and 2.0 electrons in it, about 1.1 eV above the valence band. Its empty levels lie down to about 0.2 eV under the conduction band.", "A learned potential (PET-OMat) gave DFT its first guess. It also pushed the atoms around this vacancy to look for other minima, and found ten low ones, of which DFT took the five lowest. One of those led DFT to the form that counts. Such a search can miss a still lower one. Six further starting structures for DFT had a new bond or two between the vacancy's anions. Those gave no clearly lower form. Also relaxed: the same site from a starting structure with bonded anions, 0.61 eV higher (its largest move is O's 1.62 Å and its shortest new contact is O–O at 1.34 Å); the same site from another pushed guess, 0.64 eV higher (its largest move is O's 1.84 Å and its shortest new contact is O–O at 1.33 Å); the same site from another pushed guess, 0.70 eV higher (its largest move is O's 1.63 Å and its shortest new contact is O–O at 1.34 Å); the same site from another pushed guess, 0.94 eV higher; the same site from another pushed guess, 1.17 eV higher; the same site from a starting structure with bonded anions, 1.21 eV higher; the same site from a starting structure with bonded anions, 1.40 eV higher; the same site from a starting structure with bonded anions, 2.42 eV higher; the same site from a starting structure with bonded anions, 3.07 eV higher; the same site from the undistorted crystal, 3.98 eV higher.", "The remaining notes are on the crystal's structure and ground state.", "Only estimates put some other structures of this formula higher, so one may still be lower. They rest partly on a stored DFT result in the DFT code's r²SCAN+rVV10, shifted by a fit to the scale of the DFT code's r²SCAN, and partly on a structure that a learned potential relaxed, and DFT didn't.", "Without spin–orbit coupling, a wide gap in r²SCAN of an oxide of Bi is typically within about 10% of the measured edge of absorption."]}, "run_times": {"this_property": ["Choice of a supercell: 1 s on 16 vCPUs (Intel Xeon).", "The learned potential PET-OMat, relaxations of a supercell with a vacancy (143 atoms, 1 defect position): 6.0 min on 16 vCPUs (AMD EPYC).", "r²SCAN relaxation in a fixed cell, 23 runs (4 k-points): from 95 s (144 atoms, 7 steps) to 23 min (143 atoms, spin-polarised, 26 steps) on 16 vCPUs, summing to 2.4 h.", "r²SCAN single point, 29 runs: from 26 s (36 atoms, 48 k-points) to 5.3 min (143 atoms, 12 k-points, spin-polarised) on 16 vCPUs (AMD EPYC), summing to 65 min.", "r²SCAN single point (36 atoms, 16 k-points): 32 s on 4 vCPUs (AMD EPYC).", "r²SCAN single point (143 atoms, 4 k-points, spin-polarised): 5.1 min on 16 vCPUs (AMD EPYC).", "Together these used 58 vCPU-hours.", "Its runs, timed or not, include those on the perfect crystal, but not any shared ones behind its element's energy."]}}